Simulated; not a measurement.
{"formula": "VB", "space_group": "Cmcm", "property": "plasma frequency and Fermi velocity", "method": {"name": "r²SCAN", "program": "The DFT code and BoltzTraP2 26.3.1", "known_error": "In our tests on 28 metals, its plasma frequencies missed the measured ones by 13% in the median and were mostly too high, most of all in the magnets Fe and FeSn, at 1.7 and 2.6 times the measured."}, "notes": ["BoltzTraP2 interpolated the bands from 2222 irreducible k-points. The sums over the Fermi surface are at 300 K, without spin–orbit coupling. The plasma frequency is Drude's, unscreened. All electrons are taken to have one mean free path λ, which isn't calculated. Correlations that make electrons heavier are left out."], "values": {"plasma_frequency_eV": 4.13, "rms_fermi_velocity_1e5_m_per_s": 4.52, "resistivity_times_mean_free_path_1e-16_ohm_m2": 13.5, "lowest_plasma_frequency_eV": 3.51, "highest_plasma_frequency_eV": 4.44, "resistivity_times_mean_free_path_along_best_axis_1e-16_ohm_m2": 11.9, "resistivity_times_mean_free_path_along_worst_axis_1e-16_ohm_m2": 17.9}, "structure": {"cell": {"a": 3.031, "b": 8.004, "c": 2.957}, "sites": [["V", "4c", 0, 0.1476, 0.25], ["B", "4c", 0, 0.4373, 0.25]], "relaxed_in": "r²SCAN", "starting_structure": "a measured one from the Crystallography Open Database"}, "ground_state": {"method": "r²SCAN", "program": "dft", "energy_above_hull_meV_per_atom": 0, "magnetic_order": "none"}, "notes_on_the_results": {"notes": ["The plasma frequency is 4.44 eV along b, 4.38 along c and 3.51 along a, with a root mean square of 4.13.", "The resistivity times λ is 11.9 × 10⁻¹⁶ Ω m² along b, 12.0 along c and 17.9 along a, with a harmonic mean of 13.5."]}, "run_times": {"this_property": ["r²SCAN single point with band energies, 4 runs (4 atoms, 1,200 k-points): from 4 s (bands at 320 k-points) to 11 s (bands at 864 k-points) on 4 vCPUs, summing to 29 s.", "r²SCAN single point with band energies (4 atoms, 1,200 k-points, bands at 2,222 k-points): 9 s on 16 vCPUs (AMD EPYC).", "BoltzTraP2, band interpolation and Boltzmann transport, 3 runs (4 atoms, 4 bands): from 7 s (335 irreducible k-points) to 25 s (2,222 irreducible k-points) on 4 vCPUs (Intel Xeon), summing to 40 s.", "Together these used 7.0 vCPU-minutes."]}}